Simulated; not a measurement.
{"material": "ZnO/Mg₀.₃₁₂₅Zn₀.₆₈₇₅O on GaN(0001)", "family": "junctions of wurtzite nitrides and oxides", "design": {"substrate": "GaN", "face": "0001", "first": "ZnO", "second": "Mg0.3125Zn0.6875O"}, "junction": "ZnO/Mg₀.₃₁₂₅Zn₀.₆₈₇₅O on GaN(0001)", "substrate": "GaN", "face": "0001", "method": "VASP. Each layer is strained to the substrate's lattice and relaxed in r²SCAN+rVV10. Its band edges are HSE06's, plus the shift that spin–orbit coupling gives the valence edge in r²SCAN. A superlattice of the two, relaxed in r²SCAN, lines them up. An alloy's conduction edge is the centre of its lowest unfolded valley.", "check_against_measurements": {"summary": "Against ten measured wurtzite junctions, all with GaN or ZnO as one side, changes in the barrier for holes were worse than predicting none. That comes from ScAlN on GaN, which missed a second-hand value (Jin et al., 2020, as quoted by Lonergan et al., 2026) by 0.79 eV. Our DFT code gives the same barrier within 0.01, and the cause is unchecked. Scandium was left out of these rules after that was seen. The other nine missed by 0.07 on average, where their measured barriers average only 0.11 and none is over 0.25, so they miss the bar too. Of four barriers for electrons, two came out at about half the measured value, and one at over twice it. Larger barriers are unchecked, and the gaps weren't scored.", "properties": {"barrier for electrons": {"bar": "missed, with only four measured junctions against the six needed, which were 0.18 eV off on barriers that average 0.33", "least_change_taken_as_resolved": "0.35 eV"}, "barrier for holes": {"bar": "missed, with an error in a change of 0.25 eV, or 0.09 without one junction with scandium, where predicting no change has 0.17 and the bar is half of that", "least_change_taken_as_resolved": "0.35 eV"}}, "failed": {"barrier for holes, counting one junction with scandium, which was then left out of the family": "an error in a change of 0.25 eV, against a bar of 0.09 and 0.17 for predicting no change"}}, "limits": "The atoms are at rest and the interfaces abrupt. Each layer is taken as coherent and uniform, whether or not it could be grown so. This method's gaps are mostly too small, by up to about 0.3 eV in cubic III–V compounds, 0.5 in cubic II–VI ones and 0.9 in ZnO, so it can close a narrow gap that is really open. On this polar face the layers' polarisation gives them fields. The barriers are the steps at the interfaces, without those. An alloy's small cell can split its top valence bands without any strain, which lifts its valence edge. The small cell also mixes the valleys, so the conduction edge can lie 0.3 eV above the cell's lowest level, and is then uncertain by about 0.1. The line-up is the mean over two cuts of the alloy's cell, of which the first is shown.", "definition": "A barrier is the step in energy that a carrier meets in passing from the first layer into the second, as the mean of the superlattice's two interfaces. For electrons it is the second layer's conduction edge less the first's, and for holes the first layer's valence edge less the second's.", "barriers_eV": {"HSE06": {"electrons": 0.417, "holes": 0.262}, "HSE06 with spin–orbit coupling": {"electrons": 0.417, "holes": 0.265}}, "alignment_as_calculated": "of type I, with both carriers in the first layer, though its smaller barrier is near enough to zero for the method's error to change the type", "fields_along_0001_in_the_superlattices_layers_MV_per_cm": [-0.9, 1.0], "first_layer": {"material": "ZnO", "cell": "four atoms", "unstrained_a_by_Vegards_law_A": 3.228, "mean_strain_in_plane_percent": -1.43, "strain_along_growth_axis_percent": 1.45, "mean_tensile_stress_in_plane_GPa": -3.3, "mean_bond_lengths_A": {"Zn–O": 1.96}, "band_gap_eV": {"HSE06": 2.476, "HSE06 with spin–orbit coupling": 2.459}, "HSE06_valleys_above_conduction_edge_eV": {"Γ": [0.0], "U": [4.8, 4.8, 4.8], "M": [5.43, 5.43, 5.43], "K": [6.59]}, "r2SCAN_splitting_of_top_two_valence_bands_eV": 0.031, "structure_before_relaxing": {"cell_A": [[3.182, 0.0, 0.0], [-1.591, 2.756, 0.0], [0.0, 0.0, 5.259]], "symbols": ["Zn", "O", "Zn", "O"], "positions_A": [[0.0, 1.837, 1.315], [0.0, 1.837, 3.287], [1.591, 0.919, 3.944], [1.591, 0.919, 0.657]]}, "structure_after_relaxing": {"cell_A": [[3.182, 0.0, 0.0], [-1.591, 2.756, 0.0], [0.0, 0.0, 5.29]], "symbols": ["Zn", "O", "Zn", "O"], "positions_A": [[0.0, 1.837, 1.333], [0.0, 1.837, 3.295], [1.591, 0.919, 3.978], [1.591, 0.919, 0.651]]}}, "second_layer": {"material": "Mg0.3125Zn0.6875O", "cell": "one special quasirandom structure of 32 atoms", "unstrained_a_by_Vegards_law_A": 3.23, "mean_strain_in_plane_percent": -1.49, "strain_along_growth_axis_percent": 1.05, "mean_tensile_stress_in_plane_GPa": -4.2, "mean_bond_lengths_A": {"Mg–O": 1.946, "Zn–O": 1.962}, "band_gap_eV": {"HSE06": 3.155, "HSE06 with spin–orbit coupling": 3.141}, "HSE06_valleys_above_conduction_edge_eV": {"Γ": [0.0], "U": [4.47, 4.47, 4.47], "M": [5.21, 5.2, 5.2], "K": [5.91]}, "r2SCAN_splitting_of_top_two_valence_bands_by_strain_and_the_cells_low_symmetry_eV": 0.031, "structure_before_relaxing": {"cell_A": [[6.364, 0.0, 0.0], [-3.182, 5.511, 0.0], [0.0, 0.0, 10.512]], "symbols": ["Mg", "O", "Zn", "O", "Mg", "O", "Zn", "O", "Mg", "O", "Zn", "O", "Zn", "O", "Zn", "O", "Zn", "O", "Mg", "O", "Zn", "O", "Zn", "O", "Mg", "O", "Zn", "O", "Zn", "O", "Zn", "O"], "positions_A": [[0.0, 1.837, 1.314], [0.0, 1.837, 3.285], [1.591, 0.919, 3.942], [1.591, 0.919, 0.657], [0.0, 1.837, 6.57], [0.0, 1.837, 8.541], [1.591, 0.919, 9.198], [1.591, 0.919, 5.913], [-1.591, 4.593, 1.314], [-1.591, 4.593, 3.285], [0.0, 3.674, 3.942], [0.0, 3.674, 0.657], [-1.591, 4.593, 6.57], [-1.591, 4.593, 8.541], [0.0, 3.674, 9.198], [0.0, 3.674, 5.913], [3.182, 1.837, 1.314], [3.182, 1.837, 3.285], [4.773, 0.919, 3.942], [4.773, 0.919, 0.657], [3.182, 1.837, 6.57], [3.182, 1.837, 8.541], [4.773, 0.919, 9.198], [4.773, 0.919, 5.913], [1.591, 4.593, 1.314], [1.591, 4.593, 3.285], [3.182, 3.674, 3.942], [3.182, 3.674, 0.657], [1.591, 4.593, 6.57], [1.591, 4.593, 8.541], [3.182, 3.674, 9.198], [3.182, 3.674, 5.913]]}, "structure_after_relaxing": {"cell_A": [[6.364, 0.0, 0.0], [-3.182, 5.511, 0.0], [0.0, 0.0, 10.527]], "symbols": ["Mg", "O", "Zn", "O", "Mg", "O", "Zn", "O", "Mg", "O", "Zn", "O", "Zn", "O", "Zn", "O", "Zn", "O", "Mg", "O", "Zn", "O", "Zn", "O", "Mg", "O", "Zn", "O", "Zn", "O", "Zn", "O"], "positions_A": [[0.006, 1.848, 1.311], [-0.017, 1.83, 3.272], [1.585, 0.921, 3.951], [1.58, 0.912, 0.666], [0.0, 1.837, 6.589], [0.001, 1.837, 8.544], [1.592, 0.922, 9.231], [1.582, 0.925, 5.919], [-1.584, 4.588, 1.304], [-1.591, 4.591, 3.264], [0.006, 3.673, 3.955], [0.0, 3.674, 0.67], [-1.585, 4.596, 6.58], [-1.589, 4.593, 8.551], [-0.0, 3.669, 9.236], [0.004, 3.664, 5.922], [3.18, 1.838, 1.307], [3.186, 1.832, 3.283], [4.766, 0.914, 3.95], [4.788, 0.913, 0.675], [3.189, 1.827, 6.578], [3.184, 1.834, 8.547], [4.775, 0.924, 9.237], [4.789, 0.926, 5.904], [1.586, 4.585, 1.302], [1.587, 4.605, 3.261], [3.172, 3.677, 3.945], [3.184, 3.686, 0.663], [1.586, 4.604, 6.59], [1.591, 4.595, 8.558], [3.184, 3.669, 9.225], [3.18, 3.675, 5.915]]}}, "superlattice_before_relaxing": {"cell_A": [[6.364, 0.0, 0.0], [-3.182, 5.511, 0.0], [0.0, 0.0, 31.66]], "symbols": ["Zn", "O", "Zn", "O", "Zn", "O", "Zn", "O", "Zn", "O", "Zn", "O", "Zn", "O", "Zn", "O", "Zn", "O", "Zn", "O", "Zn", "O", "Zn", "O", "Zn", "O", "Zn", "O", "Zn", "O", "Zn", "O", "Zn", "O", "Zn", "O", "Zn", "O", "Zn", "O", "Zn", "O", "Zn", "O", "Zn", "O", "Zn", "O", "Mg", "O", "Zn", "O", "Mg", "O", "Zn", "O", "Mg", "O", "Zn", "O", "Zn", "O", "Zn", "O", "Zn", "O", "Mg", "O", "Zn", "O", "Zn", "O", "Mg", "O", "Zn", "O", "Zn", "O", "Zn", "O", "Mg", "O", "Zn", "O", "Mg", "O", "Zn", "O", "Zn", "O", "Mg", "O", "Mg", "O", "Zn", "O"], "positions_A": [[0.0, 1.837, 1.333], [0.0, 1.837, 3.295], [1.591, 0.919, 3.978], [1.591, 0.919, 0.651], [0.0, 1.837, 6.623], [0.0, 1.837, 8.585], [1.591, 0.919, 9.267], [1.591, 0.919, 5.94], [0.0, 1.837, 11.912], [0.0, 1.837, 13.875], [1.591, 0.919, 14.557], [1.591, 0.919, 11.23], [-1.591, 4.593, 1.333], [-1.591, 4.593, 3.295], [-0.0, 3.674, 3.978], [-0.0, 3.674, 0.651], [-1.591, 4.593, 6.623], [-1.591, 4.593, 8.585], [-0.0, 3.674, 9.267], [-0.0, 3.674, 5.94], [-1.591, 4.593, 11.912], [-1.591, 4.593, 13.875], [-0.0, 3.674, 14.557], [-0.0, 3.674, 11.23], [3.182, 1.837, 1.333], [3.182, 1.837, 3.295], [4.773, 0.919, 3.978], [4.773, 0.919, 0.651], [3.182, 1.837, 6.623], [3.182, 1.837, 8.585], [4.773, 0.919, 9.267], [4.773, 0.919, 5.94], [3.182, 1.837, 11.912], [3.182, 1.837, 13.875], [4.773, 0.919, 14.557], [4.773, 0.919, 11.23], [1.591, 4.593, 1.333], [1.591, 4.593, 3.295], [3.182, 3.674, 3.978], [3.182, 3.674, 0.651], [1.591, 4.593, 6.623], [1.591, 4.593, 8.585], [3.182, 3.674, 9.267], [3.182, 3.674, 5.94], [1.591, 4.593, 11.912], [1.591, 4.593, 13.875], [3.182, 3.674, 14.557], [3.182, 3.674, 11.23], [0.006, 1.848, 17.18], [-0.017, 1.83, 19.141], [1.585, 0.921, 19.82], [1.58, 0.912, 16.535], [0.0, 1.837, 22.458], [0.001, 1.837, 24.413], [1.592, 0.922, 25.1], [1.582, 0.925, 21.788], [-1.584, 4.588, 17.173], [-1.591, 4.591, 19.133], [0.006, 3.673, 19.824], [0.0, 3.674, 16.539], [-1.585, 4.596, 22.449], [-1.589, 4.593, 24.42], [-0.0, 3.669, 25.105], [0.004, 3.664, 21.791], [3.18, 1.838, 17.176], [3.186, 1.832, 19.152], [4.766, 0.914, 19.819], [4.788, 0.913, 16.544], [3.189, 1.827, 22.447], [3.184, 1.834, 24.416], [4.775, 0.924, 25.106], [4.789, 0.926, 21.773], [1.586, 4.585, 17.17], [1.587, 4.605, 19.13], [3.172, 3.677, 19.814], [3.184, 3.686, 16.532], [1.586, 4.604, 22.459], [1.591, 4.595, 24.427], [3.184, 3.669, 25.094], [3.18, 3.675, 21.784], [0.006, 1.848, 27.707], [-0.017, 1.83, 29.668], [1.585, 0.921, 30.348], [1.58, 0.912, 27.063], [-1.584, 4.588, 27.7], [-1.591, 4.591, 29.66], [0.006, 3.673, 30.351], [0.0, 3.674, 27.066], [3.18, 1.838, 27.703], [3.186, 1.832, 29.679], [4.766, 0.914, 30.346], [4.788, 0.913, 27.071], [1.586, 4.585, 27.698], [1.587, 4.605, 29.657], [3.172, 3.677, 30.341], [3.184, 3.686, 27.059]]}, "superlattice_after_relaxing": {"cell_A": [[6.364, 0.0, 0.0], [-3.182, 5.511, 0.0], [0.0, 0.0, 31.66]], "symbols": ["Zn", "O", "Zn", "O", "Zn", "O", "Zn", "O", "Zn", "O", "Zn", "O", "Zn", "O", "Zn", "O", "Zn", "O", "Zn", "O", "Zn", "O", "Zn", "O", "Zn", "O", "Zn", "O", "Zn", "O", "Zn", "O", "Zn", "O", "Zn", "O", "Zn", "O", "Zn", "O", "Zn", "O", "Zn", "O", "Zn", "O", "Zn", "O", "Mg", "O", "Zn", "O", "Mg", "O", "Zn", "O", "Mg", "O", "Zn", "O", "Zn", "O", "Zn", "O", "Zn", "O", "Mg", "O", "Zn", "O", "Zn", "O", "Mg", "O", "Zn", "O", "Zn", "O", "Zn", "O", "Mg", "O", "Zn", "O", "Mg", "O", "Zn", "O", "Zn", "O", "Mg", "O", "Mg", "O", "Zn", "O"], "positions_A": [[-0.004, 1.834, 1.335], [0.0, 1.837, 3.298], [1.592, 0.918, 3.973], [1.591, 0.919, 0.653], [-0.0, 1.837, 6.618], [-0.0, 1.838, 8.586], [1.59, 0.919, 9.268], [1.591, 0.919, 5.939], [-0.001, 1.838, 11.92], [-0.001, 1.837, 13.889], [1.593, 0.921, 14.57], [1.59, 0.919, 11.237], [-1.59, 4.592, 1.331], [-1.591, 4.592, 3.296], [0.0, 3.674, 3.974], [0.002, 3.673, 0.653], [-1.591, 4.593, 6.618], [-1.591, 4.593, 8.586], [-0.0, 3.675, 9.268], [-0.001, 3.675, 5.94], [-1.592, 4.593, 11.919], [-1.591, 4.593, 13.888], [-0.001, 3.674, 14.574], [-0.0, 3.675, 11.237], [3.186, 1.835, 1.333], [3.183, 1.837, 3.297], [4.773, 0.918, 3.975], [4.774, 0.918, 0.64], [3.181, 1.837, 6.618], [3.182, 1.837, 8.586], [4.773, 0.919, 9.268], [4.773, 0.919, 5.94], [3.182, 1.837, 11.918], [3.182, 1.837, 13.885], [4.77, 0.921, 14.574], [4.773, 0.919, 11.237], [1.591, 4.597, 1.335], [1.591, 4.593, 3.299], [3.183, 3.674, 3.974], [3.181, 3.674, 0.653], [1.591, 4.593, 6.618], [1.591, 4.593, 8.586], [3.181, 3.675, 9.268], [3.182, 3.675, 5.939], [1.59, 4.594, 11.92], [1.59, 4.594, 13.89], [3.182, 3.671, 14.57], [3.181, 3.675, 11.237], [0.005, 1.846, 17.176], [-0.021, 1.828, 19.133], [1.582, 0.921, 19.818], [1.579, 0.91, 16.534], [-0.002, 1.837, 22.454], [-0.001, 1.838, 24.404], [1.591, 0.923, 25.097], [1.577, 0.928, 21.785], [-1.583, 4.587, 17.171], [-1.592, 4.592, 19.126], [0.004, 3.671, 19.82], [-0.0, 3.672, 16.538], [-1.585, 4.597, 22.444], [-1.59, 4.594, 24.415], [-0.001, 3.67, 25.102], [0.002, 3.661, 21.786], [3.181, 1.836, 17.178], [3.188, 1.83, 19.152], [4.767, 0.912, 19.815], [4.79, 0.908, 16.542], [3.189, 1.827, 22.442], [3.183, 1.836, 24.411], [4.774, 0.924, 25.103], [4.79, 0.928, 21.765], [1.585, 4.582, 17.171], [1.585, 4.607, 19.126], [3.172, 3.678, 19.81], [3.184, 3.687, 16.533], [1.585, 4.606, 22.449], [1.59, 4.596, 24.418], [3.182, 3.671, 25.093], [3.18, 3.676, 21.778], [0.007, 1.847, 27.701], [-0.016, 1.829, 29.657], [1.584, 0.923, 30.345], [1.58, 0.91, 27.061], [-1.582, 4.588, 27.699], [-1.59, 4.592, 29.655], [0.008, 3.67, 30.345], [0.002, 3.674, 27.066], [3.182, 1.838, 27.705], [3.192, 1.831, 29.68], [4.775, 0.917, 30.347], [4.791, 0.909, 27.068], [1.587, 4.583, 27.7], [1.59, 4.61, 29.657], [3.175, 3.678, 30.344], [3.185, 3.688, 27.059]]}, "run_times": ["r²SCAN+rVV10 relaxation of a strained layer in VASP, 2 runs (4 to 32 atoms): 108 to 1,926 s each on 16 vCPUs (AMD EPYC, Intel Xeon).", "r²SCAN and HSE06 levels of a strained layer in VASP, 2 runs (4 to 32 atoms): 408 to 2,232 s each on 16 vCPUs (AMD EPYC).", "r²SCAN levels of a strained layer, without and with spin–orbit coupling, in VASP, 2 runs (4 to 32 atoms): 99 to 618 s each on 16 vCPUs (AMD EPYC).", "r²SCAN relaxation of the superlattice in VASP, 2 runs (96 atoms): 1,015 to 2,202 s each on 60 vCPUs (AMD EPYC, Intel Xeon)."]}